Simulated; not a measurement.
{"formula": "TiTaRh", "space_group": "Cmcm", "property": "relaxed structure and formation energy", "method": {"name": "r²SCAN", "program": "dft", "known_error": "On alloys and other crystals with few anions or none in our tests, it missed measured formation enthalpies by 0.05 eV per atom and volumes by 1.5% on average. Its competing phases and elements may have used any of our builds. Put on one zero, their energies agreed within 0.13 meV per atom in nine of ten, but about one magnetic run in fifty ended in another state."}, "notes": ["A learned potential took the relaxation's first steps, and DFT finished it. No distortion of lower symmetry was looked for, except any that an order of spins or orbitals brings, so the crystal may be unstable against one.", "The values with spin–orbit coupling rest on a further run, with no atom moved. All the others leave it out.", "The hull is built from a list of measured and predicted phases of these elements, in the same method. Most of those were relaxed by a learned potential and then loosely by DFT, which in a few left the potential's cell as it was.", "In our tests the cohesive energies of 22 transition metals missed by 0.4 eV per atom on average, and a compound carries its elements' errors in proportion.", "The states at the Fermi level are averaged over about 0.1 eV.", "The formation energy is relative to ω-Ti (lower in r²SCAN than its usual form), bcc Ta and fcc Rh.", "Our list of phases has no other structure of this formula, so none was compared."], "structure": {"cell": {"a": 3.273, "b": 13.267, "c": 4.388}, "sites": [["Ti", "4c", 0, 0.0788, 0.25], ["Ta", "4c", 0, 0.7532, 0.25], ["Rh", "4c", 0, 0.4206, 0.25]], "relaxed_in": "r²SCAN", "before_relaxation": {"source": "a calculated one from the Alexandria database", "space_group": "Cmcm", "cell": {"a": 3.266, "b": 13.346, "c": 4.445}, "sites": [["Ti", "4c", 0, 0.0793, 0.25], ["Ta", "4c", 0, 0.7528, 0.25], ["Rh", "4c", 0, 0.4205, 0.25]]}}, "values": {"formation_energy_eV_per_atom": -0.512, "energy_above_hull_meV_per_atom": 53, "cohesive_energy_eV_per_atom": 6.54, "band_gap_eV": 0.0, "states_at_fermi_level_per_eV_per_atom": 0.85, "unenhanced_sommerfeld_coefficient_mJ_per_K2_per_mol_of_atoms": 2.01, "density_g_per_cm3": 11.57, "volume_Å3_per_atom": 15.88, "magnetic_order": "none", "formation_energy_with_spin_orbit_eV_per_atom": -0.513, "band_gap_with_spin_orbit_eV": 0.0, "states_at_fermi_level_with_spin_orbit_per_eV_per_atom": 0.84, "dimensions_of_bonding": 3, "is_polar": false, "nearest_neighbours_Å": {"Ti–Rh": 2.66, "Ta–Ta": 2.74}, "neighbours": {"Ti": "6 Rh (2 at 2.66 and 4 at 2.74 Å), 4 Ta (2 at 2.83 and 2 at 3.13 Å) and 4 Ti (2 at 3.03 and 2 at 3.27 Å)", "Ta": "6 Ta (4 at 2.74 and 2 at 3.27 Å), 4 Rh (2 at 2.76 and 2 at 3.18 Å) and 4 Ti (2 at 2.83 and 2 at 3.13 Å)", "Rh": "6 Ti (2 at 2.66 and 4 at 2.74 Å), 4 Ta (2 at 2.76 and 2 at 3.18 Å) and 2 Rh at 3.04 Å"}, "lowest_mixture_of_other_formulas": [{"formula": "Ta3Rh", "space_group": "Pm-3n", "share_of_atoms": 0.444, "formation_energy_eV_per_atom": -0.364, "structure_is_by_analogy": true}, {"formula": "Ti2Rh", "space_group": "I4/mmm", "share_of_atoms": 0.333, "formation_energy_eV_per_atom": -0.667, "structure_is_from": "the Materials Project"}, {"formula": "TiRh", "space_group": "Cmcm", "share_of_atoms": 0.222, "formation_energy_eV_per_atom": -0.814, "structure_is_by_analogy": true}], "energy_above_that_mixture_meV_per_atom": 53}, "notes_on_the_results": {"notes": ["No lower state came from starting with parallel or opposed spins."]}, "run_times": {"relaxation_and_ground_state": ["The learned potential PET-MAD, first guess at the structure, which DFT may not use (6 atoms): 13 s on 4 vCPUs (AMD EPYC).", "r²SCAN single point, 16 runs: from 8 s (6 atoms, 400 k-points, light settings) to 30 s (12 atoms, 200 k-points, spin-polarised, light settings) on 4 vCPUs (AMD EPYC), summing to 4.8 min.", "r²SCAN single point, 2 runs (12 atoms, 200 k-points, spin-polarised, light settings): 13 s each on 16 vCPUs (AMD EPYC).", "r²SCAN relaxation (6 atoms, 450 k-points, 6 steps): 23 s on 4 vCPUs (AMD EPYC).", "r²SCAN relaxation (6 atoms, 900 k-points, 4 steps): 10 s on 16 vCPUs (AMD EPYC).", "r²SCAN single point with band energies (6 atoms, 450 k-points, bands at 375 k-points): 6 s on 16 vCPUs (AMD EPYC).", "r²SCAN single point with density of states (6 atoms, 288 k-points, 2,304-point k-mesh for the density of states): 20 s on 4 vCPUs (AMD EPYC).", "r²SCAN+SOC single point with density of states (6 atoms, 288 k-points, 2,304-point k-mesh for the density of states): 21 s on 16 vCPUs (AMD EPYC).", "Together these used 40 vCPU-minutes."]}}